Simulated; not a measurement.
{"formula": "CuCdRhF6", "space_group": "P4_2nm", "property": "spin–orbit splittings at the band edges", "method": {"name": "r²SCAN with spin–orbit coupling", "program": "dft", "known_error": "In our tests on 11 semiconductors with no atom heavier than tellurium, r²SCAN's split-off energies were typically 5% under the measured ones (in Carrier and Wei, arXiv:cond-mat/0403409), while its gaps are usually too narrow, and its spin splittings have had only one test against measurement (Sakano et al., arXiv:1205.3005)."}, "notes": ["The bands, and so the gap, were made self-consistent with spin–orbit coupling, with no atom moved.", "Coordinates of k are in the reciprocal axes of the conventional cell.", "The remaining notes are on the crystal's structure and ground state.", "r²SCAN puts Cu's and Ag's filled d levels too high, so such a compound's gap is typically 1 to 2 eV too narrow, and can close."], "caution": "Some of these results are doubtful; see the notes after them.", "values": {"r²SCAN_gap_without_the_coupling_eV": 0.63, "r²SCAN_gap_with_the_coupling_eV": 0.62, "valence_top_at": "near k = (0.28, 0.01, 0.03)", "conduction_bottom_at": "A", "valence_spin_splitting_meV": 9, "conduction_spin_splitting_meV": 0, "conduction_spin_splitting_coefficient_α_eV_Å": 0.06}, "structure": {"cell": {"a": 4.885, "c": 9.962}, "sites": [["Cu", "2a", 0, 0, 0], ["Cd", "2a", 0, 0, 0.3293], ["Rh", "2a", 0, 0, 0.6622], ["F", "4c", 0.1819, 0.1819, 0.8219], ["F", "4c", 0.1963, 0.1963, 0.5112], ["F", "4c", 0.2077, 0.2077, 0.1565]], "relaxed_in": "r²SCAN", "starting_structure": "a calculated one from the Alexandria database"}, "ground_state": {"method": "r²SCAN", "program": "dft", "energy_above_hull_meV_per_atom": 106, "magnetic_order": "none"}, "notes_on_the_results": {"notes": ["r²SCAN's gap with the coupling, 0.62 eV, is well under HSE06's with spin–orbit coupling, 1.52, which can make the spin splittings many times too large.", "Without the coupling, neither edge is a threefold level that lies clear of the other bands, so no split-off energy is given.", "Spins at the valence edge: the band's two branches lie 8.8 meV apart. The edge is a valley away from the k-points at which time reversal makes them meet, so it has no linear coefficient. Of such points the band comes nearest to the edge at X, 22 meV lower, near which its branches part by 2αk, with α of 0.12 eV Å along [1 0 0], under 0.05 along [0 0 1], and next to nothing at right angles to both.", "Spins at the conduction edge: the band's two branches lie within 1 meV of each other. Near A they part by 2αk, with a linear coefficient α of 0.06 eV Å across [0 0 1] and next to nothing along it. The spins circle round the point at right angles to k, in Rashba's pattern. Their component along any one axis makes up at most 50% of their squared length, with each direction of k weighted by its splitting squared. Rashba's pattern makes up 100% of the spins' squared length, with the same weights."]}, "run_times": {"this_property": ["r²SCAN+SOC single point with band energies (18 atoms, 64 k-points, with a search for the band edges over many further k-points): 43 s on 16 vCPUs (AMD EPYC)."]}}